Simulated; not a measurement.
{"formula": "BaN", "space_group": "C2/m", "property": "a calculation that gave no result", "of": {"calculation": "magnetocrystalline anisotropy", "settings": {"functional": "r2SCAN", "self-consistent": false}}, "method": {"name": "magnetocrystalline anisotropy, for the crystal as relaxed in r²SCAN+rVV10", "program": "dft"}, "caution": "The crystal's structure or ground state is in some doubt; see the notes after the results.", "structure": {"cell": {"a": 8.027, "b": 3.997, "c": 7.326, "beta": 94.79}, "sites": [["Ba", "4i", 0.1272, 0, 0.2981], ["N", "4i", 0.4259, 0, 0.4546]], "relaxed_in": "r²SCAN+rVV10", "starting_structure": "a calculated one from the Alexandria database"}, "ground_state": {"method": "r²SCAN+rVV10", "program": "dft", "energy_above_hull_meV_per_atom": 64, "magnetic_order": "ferromagnetic", "kind_of_order_is_decided_in_this_method": false}, "notes_on_the_results": {"notes": ["The anisotropy is not settled, since the spins' response to spin–orbit coupling could not be solved.", "The remaining notes are on the crystal's structure and ground state.", "Another structure of this formula, one built by analogy with a form of SrN, in space group C2/m too but with its atoms arranged differently, lies 42 meV per atom below the crystal.", "The magnetic order is undecided, since the lowest states are too close to rank with confidence. DFT often gives a metal weak moments that the real one lacks, so this one's may not be real."]}, "run_times": {"this_calculation": ["r²SCAN single point with force-theorem magnetic anisotropy, stopped by an error (4 atoms, 375 k-points, spin-polarised): 78 s on 16 vCPUs (Intel Xeon)."]}}